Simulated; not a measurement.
{"formula": "MoCr3Rh4", "space_group": "I4/mmm", "property": "Bader charges", "method": {"name": "r²SCAN, with Bader's analysis of the density", "program": "our DFT code", "known_error": "In our tests on over 100 crystals, our DFT code's and VASP's mean charges of an element differed by 0.01 e in the median, and by about 0.3 e at most, in perchlorates, where our DFT code's match a calculation with all the electrons."}, "notes": ["A Bader charge is not an oxidation state: in a salt it's usually smaller, and in an alloy it also counts how the atoms share the space.", "Our own script averages the atoms' charges, and gives any maximum of the density on a bond between two like atoms of a non-metal or metalloid to those atoms.", "Electrons between the atoms, as in an electride, count as an atom's unless the density has a maximum there.", "The remaining notes are on the crystal's structure and ground state.", "r²SCAN puts the magnetic metals Cr, Fe and Co too low in energy beside many of their compounds, so one that has been made can seem unstable, most of all where that element is among its competing phases.", "r²SCAN can give a metal moments that are too large, or that the real one lacks, and can choose the wrong order.", "r²SCAN's large moments on Cr made several metals' volumes over 5% too large in our tests."], "values": {"mean_charges_e": {"Mo": 0.7, "Cr": 0.8, "Rh": -0.77}, "mean_basin_volumes_Å3": {"Mo": 13.5, "Cr": 10.5, "Rh": 16.4}}, "structure": {"cell": {"a": 3.858, "c": 14.869}, "sites": [["Mo", "2a", 0, 0, 0], ["Cr", "2b", 0, 0, 0.5], ["Cr", "4e", 0, 0, 0.25], ["Rh", "8g", 0, 0.5, 0.1241]], "relaxed_in": "r²SCAN", "starting_structure": "a calculated one from the Alexandria database"}, "ground_state": {"method": "r²SCAN", "program": "our DFT code", "energy_above_hull_meV_per_atom": 40, "magnetic_order": "antiferromagnetic"}, "run_times": {"this_property": ["Our DFT code, r²SCAN single point with Bader charges (16 atoms, 392 k-points, spin-polarised): 60 s on 16 vCPUs (Intel Xeon)."]}}